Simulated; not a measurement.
{"formula": "K2SrCdBiSb", "space_group": "Pmc2_1", "property": "relaxed structure and formation energy", "method": {"name": "r²SCAN+rVV10", "program": "dft"}, "notes": ["A learned potential took the relaxation's first steps, and DFT finished it. No distortion of lower symmetry was looked for, except any that an order of spins or orbitals brings, so the crystal may be unstable against one.", "The values with spin–orbit coupling rest on a further run, with no atom moved. All the others leave it out.", "The hull is built from a list of measured and predicted phases of these elements, in the same method. Most of those were relaxed by a learned potential and then loosely by DFT, which in a few left the potential's cell as it was.", "Without spin–orbit coupling, which lowers free atoms of Tl, Pb, Bi and Po, the cohesive energy is too high.", "A label such as K1 counts that element's sites, in the structure's order.", "Our list of phases has no other structure of this formula, so none was compared.", "Its two gaps alone don't show whether spin–orbit coupling has inverted the bands.", "Without spin–orbit coupling, the gap in r²SCAN+rVV10 of a compound of Pb, Bi or Po can be far wider than the real one, as it is in PbTe and Bi₂Te₃.", "With spin–orbit coupling a gap in r²SCAN+rVV10 is usually too narrow, unless the bands are inverted, so it needn't be nearer the real one than the gap without."], "caution": "Some of these results are doubtful; see the notes after them.", "structure": {"cell": {"a": 4.99, "b": 9.947, "c": 8.213}, "sites": [["K", "2a", 0, 0.1663, 0], ["K", "2b", 0.5, 0.0769, 0.3084], ["Sr", "2a", 0, 0.4554, 0.3415], ["Cd", "2b", 0.5, 0.327, 0.6892], ["Bi", "2a", 0, 0.1812, 0.5865], ["Sb", "2b", 0.5, 0.3918, 0.0564]], "relaxed_in": "r²SCAN+rVV10", "before_relaxation": {"source": "a calculated one from the Open Quantum Materials Database", "space_group": "Pmc2_1", "cell": {"a": 5.041, "b": 10.115, "c": 8.355}, "sites": [["K", "2a", 0, 0.1679, 0], ["K", "2b", 0.5, 0.0831, 0.3126], ["Sr", "2a", 0, 0.4551, 0.347], ["Cd", "2b", 0.5, 0.3279, 0.6938], ["Bi", "2a", 0, 0.1817, 0.5904], ["Sb", "2b", 0.5, 0.3927, 0.0612]]}}, "values": {"formation_energy_eV_per_atom": -0.738, "energy_above_hull_meV_per_atom": 0, "cohesive_energy_eV_per_atom": 2.48, "band_gap_eV": 0.38, "gap_is_direct": true, "least_direct_gap_eV": 0.38, "density_g_per_cm3": 4.96, "volume_Å3_per_atom": 33.98, "magnetic_order": "none", "formation_energy_with_spin_orbit_eV_per_atom": -0.732, "band_gap_with_spin_orbit_eV": 0.05, "least_direct_gap_with_spin_orbit_eV": 0.05, "dimensions_of_bonding": 3, "is_polar": true, "nearest_neighbours_Å": {"Cd–Sb": 3.0, "Cd–Bi": 3.01, "K–Sb": 3.39, "Sr–Bi": 3.39, "K–Bi": 3.4}, "neighbours": {"K1": "2 Sb at 3.39 Å, 2 Bi at 3.40 and 3.53 Å, 4 K (2 at 3.66 and 2 at 3.82 Å), 2 Cd at 3.91 Å and 2 Sr at 3.98 and 4.02 Å", "K2": "4 Bi (2 at 3.54 and 2 at 4.02 Å), 6 K (2 at 3.66, 2 at 3.82 and 2 at 4.38 Å), 1 Sb at 3.75 Å and 2 Cd at 4.00 and 4.14 Å", "Sr": "1 Bi at 3.39 Å, 4 Sb (2 at 3.41 and 2 at 3.48 Å), 4 Cd (2 at 3.53 and 2 at 4.00 Å) and 2 K at 3.98 and 4.02 Å", "Cd": "2 Sb at 3.00 and 3.08 Å, 2 Bi at 3.01 Å, 4 Sr (2 at 3.53 and 2 at 4.00 Å) and 4 K (2 at 3.91, 1 at 4.00 and 1 at 4.14 Å)", "Bi": "2 Cd at 3.01 Å (112° apart), 1 Sr at 3.39 Å and 6 K (4 at 3.40 to 3.54 and 2 at 4.02 Å) [1 more K at 4.82 Å]", "Sb": "2 Cd at 3.00 and 3.08 Å, 3 K (2 at 3.39 and 1 at 3.75 Å) and 4 Sr (2 at 3.41 and 2 at 3.48 Å)"}, "lowest_mixture_of_other_formulas": [{"formula": "K2SrCdBi2", "space_group": "Pmc2_1", "share_of_atoms": 0.5, "formation_energy_eV_per_atom": -0.687, "structure_is_from": "Alexandria"}, {"formula": "K2SrCdSb2", "space_group": "Pmc2_1", "share_of_atoms": 0.5, "formation_energy_eV_per_atom": -0.784, "structure_is_from": "the Materials Project"}], "energy_above_that_mixture_meV_per_atom": -3}, "notes_on_the_results": {"notes": ["With a gap as narrow as this crystal's, r²SCAN+rVV10 can put the wrong valley lowest, as it does in Ge.", "The formation energy is relative to bcc K, fcc Sr (ferromagnetic in r²SCAN+rVV10, unlike the real metal; the moments lower that metal by about 8 meV per Sr atom), hcp Cd, rhombohedral Bi and rhombohedral Sb.", "No moments survive from a start with parallel spins.", "The band gap is direct, at Γ."], "on_the_method": {"known_error": "On compounds with a large volume per atom in our tests, it missed measured formation enthalpies by 0.06 eV per atom and volumes by 1.7% on average. Its competing phases and elements may have used any of our builds. Put on one zero, their energies agreed within 0.13 meV per atom in nine of ten, but about one magnetic run in fifty ended in another state."}}, "run_times": {"relaxation_and_ground_state": ["The learned potential PET-MAD, first guess at the structure, which DFT may not use (12 atoms): 14 s on 4 vCPUs (Intel Xeon).", "r²SCAN+rVV10 single point, 6 runs (12 atoms): from 30 s (45 k-points, light settings) to 51 s (128 k-points) on 4 vCPUs (Intel Xeon), summing to 4.2 min.", "r²SCAN+rVV10 relaxation (12 atoms, 54 k-points, 6 steps): 12 s on 16 vCPUs (AMD EPYC).", "r²SCAN+rVV10 single point with band energies (12 atoms, 60 k-points, bands at 87 k-points): 14 s on 16 vCPUs (AMD EPYC).", "r²SCAN+rVV10 single point with band energies, 2 runs (12 atoms, 60 k-points): 39 s (bands at 8 k-points) and 48 s (bands at 4 k-points) on 4 vCPUs (Intel Xeon).", "r²SCAN+rVV10+SOC single point with band energies, 2 runs (12 atoms, 45 k-points): 15 s (with a search for the band edges over many further k-points) and 22 s (bands at 13 k-points) on 16 vCPUs (AMD EPYC).", "Together these used 40 vCPU-minutes."]}}